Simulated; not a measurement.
{"formula": "LaYTe3", "space_group": "Cmcm", "property": "point defect", "of": {"defect": "I on Te's site", "site": ["Te", "4c", 0, 0.9134, 0.25]}, "method": {"name": "HSE06 supercell at one k-point, with the atoms held where r²SCAN+rVV10 left them after a search in PBEsol, and corrected for its size", "program": "VASP 6.6.1, with our DFT code for the band gap and the permittivities, and pydefect 0.10.1 for the correction"}, "notes": ["Charges from +1 to −1 were calculated, in a supercell of 50 atoms whose images lie 10.9 Å apart. There, at one mean-value k-point, away from Γ, VASP relaxed eleven defect structures with PBEsol, and then, with r²SCAN+rVV10, the best at each charge that the defect held. A relaxation stops, often at its first step in the second functional, once it is predicted to gain under 4 meV more in the first or 8 meV in the second, and that gain is counted. One that runs out of steps may have up to 50 meV left. The size correction (after Kumagai and Oba) uses a static permittivity of 17 to 20 by axis. Of two sites it is on the one that is lowest at a charge of +1, by 0.03 eV in PBEsol. Its other charges were started only there, and on another site its levels may differ.", "Only the nearest neighbours are listed, so longer bonds may be left out.", "A shallow level's depth isn't the hybrid's own, since the model takes its mass and permittivity from the study in r²SCAN.", "The remaining notes are on the crystal's structure and ground state.", "With spin–orbit coupling a gap in r²SCAN+rVV10 is usually too narrow, so it needn't be nearer the real one than the gap without."], "caution": "Some of these results are doubtful; see the notes after them.", "structure": {"cell": {"a": 4.362, "b": 14.216, "c": 10.85}, "sites": [["La", "4c", 0, 0.25, 0.25], ["Y", "4a", 0, 0, 0], ["Te", "4c", 0, 0.9134, 0.25], ["Te", "8f", 0, 0.3549, 0.562]], "relaxed_in": "r²SCAN+rVV10", "starting_structure": "a calculated one from the Alexandria database"}, "values": {"host_band_gap_eV": 0.57, "stable_charges": [1, 0], "transition_levels": [{"charges": "+1/0", "above_valence_band_eV": 0.55, "below_conduction_band_eV": 0.02, "kind": "shallow donor"}]}, "ground_state": {"method": "r²SCAN+rVV10", "program": "our DFT code", "energy_above_hull_meV_per_atom": 5, "magnetic_order": "none"}, "notes_on_the_results": {"notes": ["VASP then ran HSE06 on two of the defect's structures and on the perfect cell, with the atoms held. Those are the states that were stable in r²SCAN or might become so, and the hybrid hasn't tested any other charge. The valence-band top is the perfect cell's highest level, moved by r²SCAN's step from its k-point to the true top, and the gap of 0.6 eV is HSE06's by our DFT code. These values leave out spin–orbit coupling, which narrows the ground state's gap by 0.17 eV.", "As the Fermi level rises through the gap, the defect's charge goes from +1 to 0. (+1/0) is shallow: no deeper state of its electron was found, and a hydrogen-like model with a calculated band mass of 0.58 free-electron masses binds it by roughly 0.022 eV. No negative state was found to be stable in the gap.", "Counting from the valence-band top, the study from r²SCAN+rVV10's energies, in the same gap, has (+1/0) shallow, about 0.022 eV from the conduction-band bottom by a hydrogen-like model.", "At a charge of +1, it has 2 Y at 3.08 Å and 2 La at 3.29 Å, where Te had 2 Y at 2.98 Å and 2 La at 3.19 Å.", "In HSE06 some of the charge is in a band at a charge of 0, so that state is left out.", "Much of the conduction-band bottom lies on La, whose 4f levels r²SCAN+rVV10 misplaces, so the defect's levels are less sure than usual. At a charge of −1 the extra electrons spread widely from each of the search's usual starting structures that settled in PBEsol, whose conduction band lies too low. So four distorted starting structures were relaxed again at a k-point where that band lies 0.50 eV higher. None gave a settled structure with those electrons localised in the gap. A DX centre isn't ruled out.", "These further numbers aren't settled. A state at a charge of 0 isn't counted, since some of the charge is in a band. If it is counted, then by HSE06's own states, at +1 and 0, (+1/0) lies 0.16 eV inside the conduction band. The energy of so spread an electron depends on the cell. At its one k-point, the perfect crystal's lowest empty level lies 0.34 eV above the conduction-band bottom, and the electron gains up to 0.08 eV by exchange with itself.", "The remaining notes are on the crystal's structure and ground state.", "In r²SCAN+rVV10, a gap as narrow as this crystal's is often half the real one, or less."], "on_the_method": {"known_error": "Twenty donors' levels were 0.13 eV from measured ones on average, but the eight deeper than 0.1 eV were 0.3 off and the worst 1.2."}}, "run_times": {"this_property": ["Our DFT code, r²SCAN single point, 2 runs (10 atoms): 12 s (48 k-points) and 18 s (108 k-points) on 4 vCPUs (AMD EPYC).", "Our DFT code, r²SCAN single point with band energies (10 atoms, 80 k-points, bands at 102 k-points): 14 s on 16 vCPUs (AMD EPYC).", "Our DFT code, r²SCAN single point with band energies (10 atoms, 80 k-points, bands at 19 k-points): 16 s on 4 vCPUs (AMD EPYC).", "Our DFT code, HSE06 single point with band energies (10 atoms, 48 k-points, bands at 1 k-point): 4.0 min on 16 vCPUs (AMD EPYC).", "Our DFT code, r²SCAN single point with band energies (10 atoms, 81 k-points, bands at 4 k-points): 12 s on 4 vCPUs (AMD EPYC).", "Our DFT code, r²SCAN DFPT Γ-point phonons, permittivity and Born charges with their ground state (10 atoms, 108 k-points, further k-points of its own for the field's response): 1.9 min on 16 vCPUs (AMD EPYC).", "pydefect, finite-size charge corrections, 11 runs: 2 to 3 s each on 4 vCPUs (AMD EPYC), summing to 26 s.", "Its runs, timed or not, include those on the perfect crystal, and the semilocal search for the defect's structures."]}}